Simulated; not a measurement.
{"formula": "V2Mn3Ga", "space_group": "Cmmm", "property": "electric field gradients and quadrupole couplings", "method": {"name": "r²SCAN", "program": "dft", "known_error": "In our tests on 74 crystals, none a known magnet or with a U, 83 quadrupole couplings lay typically 10% from the measured ones, but small ones can be far off, and in four salts with nearly degenerate d orbitals Fe's Mössbauer splittings were mostly 1.6 to 3 times too large."}, "notes": ["The gradients are for atoms at rest. Vzz is the tensor's principal value of largest size. A coupling is the size of eQVzz/h, for the isotope's tabulated quadrupole moment Q (Stone, IAEA, INDC(NDS)-0833, 2021). A site's number counts its element's sites in the structure's order.", "The gradients are those of the magnetic state, whose order, uneven filling of the orbitals or slight distortion can give a site a gradient or an asymmetry that the structure's symmetry forbids. Where it makes a site's atoms differ, the largest is given. An NQR line leaves out the hyperfine field of that order, which would split it.", "The remaining notes are on the crystal's structure and ground state.", "r²SCAN can give a metal moments that are too large, or that the real one lacks, and can choose the wrong order.", "r²SCAN's large moments on V or Mn made several metals' volumes over 5% too large in our tests."], "caution": "Some of these results are doubtful; see the notes after them.", "values": {"sites": {"V": {"Vzz_1e21_V_per_m2": -0.77, "asymmetry": 0.56, "isotope": "51V", "quadrupole_coupling_size_MHz": 0.972, "highest_NQR_line_MHz": 0.201}, "Mn1": {"Vzz_1e21_V_per_m2": -1.86, "asymmetry": 0.89, "isotope": "55Mn", "quadrupole_coupling_size_MHz": 14.8, "highest_NQR_line_MHz": 3.99}, "Mn2": {"Vzz_1e21_V_per_m2": -1.55, "asymmetry": 0.21, "isotope": "55Mn", "quadrupole_coupling_size_MHz": 12.4, "highest_NQR_line_MHz": 3.68}, "Ga": {"Vzz_1e21_V_per_m2": 3.99, "asymmetry": 0.27, "Vzz_axis": "along c", "isotope": "69Ga", "quadrupole_coupling_size_MHz": 16.5, "highest_NQR_line_MHz": 8.35}}}, "structure": {"cell": {"a": 4.22, "b": 12.662, "c": 3.073}, "sites": [["V", "4i", 0, 0.3371, 0], ["Mn", "2c", 0.5, 0, 0.5], ["Mn", "4j", 0, 0.1691, 0.5], ["Ga", "2a", 0, 0, 0]], "relaxed_in": "r²SCAN", "starting_structure": "a calculated one from the Alexandria database"}, "ground_state": {"method": "r²SCAN", "program": "dft", "energy_above_hull_meV_per_atom": 3, "magnetic_order": "ferrimagnetic"}, "notes_on_the_results": {"notes": ["By Löwdin's projections, Ga's p orbital along the axis of Vzz holds 0.86 electrons, and the two across it 1.06 each on average. These counts move charge from anions to cations, so they compare only between sites with like neighbours, and to about 0.03 electron. In our tests such counts followed large changes of a gradient, but not always those of about 10%.", "At V, Mn1 and Mn2, a coarser mesh of k-points may change the gradient by up to a quarter, or by 0.04 × 10²¹ V/m² where it is small.", "Where the asymmetry is near 1, Vzz's sign and axis say little."]}, "run_times": {"this_property": ["r²SCAN single point with electric field gradients, 2 runs (6 atoms, spin-polarised): 41 s (2,100 k-points) and 99 s (4,800 k-points) on 16 vCPUs (AMD EPYC).", "r²SCAN single point (6 atoms, 1,080 k-points, spin-polarised): 1.8 min on 4 vCPUs (AMD EPYC).", "Together these used 45 vCPU-minutes."]}}